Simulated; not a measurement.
{"formula": "YCuOTe", "space_group": "P4/nmm", "property": "band gap under pressure", "method": {"name": "r²SCAN, from cells of slightly less and more volume with the shape and atoms relaxed, at 0 K", "program": "dft", "known_error": "In our tests of r²SCAN on nine mostly stiff crystals without moments, the gap's dE/d ln V was on average 1.0 eV from the measured one and its dE/dP 7 meV per GPa, though a soft crystal's error per GPa can be many times that."}, "notes": ["The slopes leave out spin–orbit coupling, which can change them.", "The remaining notes are on the crystal's structure and ground state.", "r²SCAN puts Cu's and Ag's filled d levels too high, so such a compound's gap is typically 0.6 to 1.1 eV too narrow, and can close.", "With spin–orbit coupling a gap in r²SCAN is usually too narrow, so it needn't be nearer the real one than the gap without."], "caution": "Some of these results are doubtful; see the notes after them.", "structure": {"origin_choice": 2, "cell": {"a": 3.982, "c": 9.391}, "sites": [["Y", "2c", 0.25, 0.25, 0.3862], ["Cu", "2a", 0.75, 0.25, 0], ["O", "2b", 0.75, 0.25, 0.5], ["Te", "2c", 0.25, 0.25, 0.8141]], "relaxed_in": "r²SCAN", "starting_structure": "a calculated one from the Open Quantum Materials Database"}, "values": {"gap_slope_with_pressure_meV_per_GPa": 19.0, "gap_slope_with_log_volume_eV": -1.52, "least_direct_gap_slope_with_log_volume_eV": null, "hydrostatic_bulk_modulus_GPa": 80.3}, "ground_state": {"method": "r²SCAN", "program": "dft", "energy_above_hull_meV_per_atom": 43, "band_gap_eV": 1.64, "band_gap_with_spin_orbit_eV": 1.45, "magnetic_order": "none"}, "notes_on_the_results": {"notes": ["With 2% less and more volume (steps of 0.02 in ln V), and the shape and atoms relaxed, the pressure changes by +1.68 and −1.53 GPa, which is a bulk modulus of 80.3 GPa. Each 1% of volume changes a by 0.26% and c by 0.48%.", "The r²SCAN gap changes by +29 meV when squeezed and by −32 meV when stretched, so dE/d ln V is −1.52 eV and dE/dP is 19.0 meV per GPa.", "The least direct gap changes by +42 meV when squeezed and by −60 meV when stretched. Those make no single slope. The squeezed side alone gives a dE/d ln V of −2.11 eV and the stretched side −2.99, and neither counts as a result."]}, "run_times": {"this_property": ["r²SCAN relaxation in a fixed cell, 5 runs (8 atoms, 256 k-points): from 15 s (2 steps) to 21 s (3 steps) on 4 vCPUs (AMD EPYC), summing to 87 s.", "r²SCAN single point with band energies, 3 runs (8 atoms, 64 k-points): from 9 s (bands at 26 k-points) to 12 s (bands at 57 k-points) on 4 vCPUs (AMD EPYC), summing to 30 s.", "Together these used 7.8 vCPU-minutes."]}}